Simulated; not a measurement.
{"formula": "Sn2GeSi", "space_group": "I-42d", "property": "relaxed structure and formation energy", "method": {"name": "r²SCAN", "program": "dft", "known_error": "On alloys and other crystals with few anions or none in our tests, it missed measured formation enthalpies by 0.05 eV per atom and volumes by 1.5% on average. Its competing phases and elements may have used one too. Put on one zero, their energies agreed within 0.13 meV per atom in nine of ten, but about one magnetic run in fifty ended in another state."}, "notes": ["A learned potential took the relaxation's first steps, and DFT finished it. No distortion of lower symmetry was looked for, except any that an order of spins or orbitals brings, so the crystal may be unstable against one.", "The values with spin–orbit coupling rest on a further run, with no atom moved. All the others leave it out.", "The hull is built from a list of measured and predicted phases of these elements, in the same method. Most of those were relaxed by a learned potential and then loosely by DFT, which in a few left the potential's cell as it was.", "Our list of phases has no other structure of this formula, so none was compared.", "Its two gaps alone don't show whether spin–orbit coupling has inverted the bands.", "With spin–orbit coupling a gap in r²SCAN is usually too narrow, unless the bands are inverted, so it needn't be nearer the real one than the gap without."], "caution": "Some of these results are doubtful; see the notes after them.", "structure": {"cell": {"a": 6.071, "c": 12.134}, "sites": [["Sn", "8d", 0.2558, 0.25, 0.125], ["Ge", "4a", 0, 0, 0], ["Si", "4b", 0, 0, 0.5]], "relaxed_in": "r²SCAN", "before_relaxation": {"source": "a calculated one from the Alexandria database", "space_group": "I-42d", "cell": {"a": 6.134, "c": 12.266}, "sites": [["Sn", "8d", 0.2572, 0.25, 0.125], ["Ge", "4a", 0, 0, 0], ["Si", "4b", 0, 0, 0.5]]}}, "values": {"formation_energy_eV_per_atom": 0.091, "energy_above_hull_meV_per_atom": 91, "cohesive_energy_eV_per_atom": 3.68, "band_gap_eV": 0.31, "gap_is_direct": true, "least_direct_gap_eV": 0.31, "density_g_per_cm3": 5.02, "volume_Å3_per_atom": 27.95, "magnetic_order": "none", "formation_energy_with_spin_orbit_eV_per_atom": 0.092, "band_gap_with_spin_orbit_eV": 0.2, "least_direct_gap_with_spin_orbit_eV": 0.2, "dimensions_of_bonding": 3, "is_polar": false, "nearest_neighbours_Å": {"Sn–Si": 2.61, "Sn–Ge": 2.65}, "neighbours": {"Sn": "2 Si at 2.61 Å and 2 Ge at 2.65 Å", "Ge": "4 Sn at 2.65 Å [tetrahedron]", "Si": "4 Sn at 2.61 Å [tetrahedron]"}, "lowest_mixture_of_other_formulas": [{"formula": "Sn", "share_of_atoms": 0.5}, {"formula": "Ge", "share_of_atoms": 0.25}, {"formula": "Si", "share_of_atoms": 0.25}], "energy_above_that_mixture_meV_per_atom": 91}, "notes_on_the_results": {"notes": ["With a gap as narrow as this crystal's, r²SCAN can put the wrong valley lowest, as it does in Ge.", "The formation energy is relative to grey Sn, diamond Ge and diamond Si.", "No moments survive from a start with parallel spins.", "The band gap is direct, at Γ.", "In r²SCAN, a gap as narrow as this crystal's is often half the real one, or less."]}, "run_times": {"relaxation_and_ground_state": ["The learned potential PET-MAD, first guess at the structure, which DFT may not use (8 atoms): 10 s on 4 vCPUs (Intel Xeon).", "r²SCAN single point, 5 runs (8 atoms): from 4 s (75 k-points, light settings) to 11 s (75 k-points, spin-polarised) on 4 vCPUs (AMD EPYC), summing to 35 s.", "r²SCAN relaxation (8 atoms, 75 k-points, 5 steps): 10 s on 4 vCPUs (Intel Xeon).", "r²SCAN single point with band energies, 3 runs (8 atoms, 5×5×5 k-mesh): from 5 s (bands at 3 k-points) to 18 s (bands at 70 k-points) on 4 vCPUs, summing to 36 s.", "r²SCAN+SOC single point with band energies (8 atoms, 75 k-points, bands at 9 k-points): 19 s on 4 vCPUs (AMD EPYC).", "r²SCAN+SOC single point with band energies (8 atoms, 75 k-points, with a search for the band edges over many further k-points): 11 s on 16 vCPUs (AMD EPYC).", "Together these used 10 vCPU-minutes."]}}